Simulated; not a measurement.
{"formula": "ZnGa2Se4", "space_group": "I-4", "property": "surface energy and band edges", "of": {"face": "(1 1 0)", "termination": "half a plane of GaSe2, with Se at 1.89 Å beneath it as cut"}, "method": {"name": "r²SCAN on a slab, with HSE06 for the band edges that are marked so", "program": "dft", "known_error": "In our tests on ten faces, ionisation energies were on average 0.4 eV off in HSE06 and 0.8 in r²SCAN, and up to 1.1 and 1.7 too low (MgO), and seven faces' affinities 0.3 and 0.4 eV off on average, and up to 0.9 and 1.2; the surface energy is untested."}, "notes": ["The band edges are the crystal's own, and leave out the face's states in the gap.", "The cut leaves half of one plane on each side, and a face that ends in a whole plane can have very different values.", "The cut breaks 4.6 Ga–Se (2.42 Å) and 2.3 Zn–Se (2.47 Å) bonds per nm², for the two new faces together.", "The slab is bare and stoichiometric. A learned potential (PET-OMat) chose its cut and starting positions, from which r²SCAN relaxed it, with its middle held. A reconstruction may have been missed.", "The remaining notes are on the crystal's structure and ground state.", "The gap in r²SCAN is typically 20 to 30% too narrow, by our tests."], "caution": "Some of these results are doubtful; see the notes after them.", "values": {"surface_energy_J_per_m2": 0.6, "ionisation_energy_eV": 6.49, "electron_affinity_eV": 4.45, "ionisation_energy_hse06_eV": 6.81, "electron_affinity_hse06_eV": 4.29, "gap_at_face_eV": 1.37, "filled_surface_states_above_valence_top_eV": 0.67, "tensile_surface_stress_averaged_over_directions_N_per_m": 0.4, "outer_atoms_move_out_from_slab_middle_A": {"Se": -0.02, "Ga": -0.41}}, "structure": {"cell": {"a": 5.569, "c": 10.929}, "sites": [["Zn", "2a", 0, 0, 0], ["Ga", "2b", 0, 0, 0.5], ["Ga", "2c", 0, 0.5, 0.25], ["Se", "8g", 0.2362, 0.257, 0.6322]], "relaxed_in": "r²SCAN", "starting_structure": "a calculated one from the Materials Project", "slab": {"atoms": 84, "thickness_A": 23.6, "surface_cell": {"a": 7.88, "b": 10.93, "gamma": 90.0}}}, "ground_state": {"method": "r²SCAN", "program": "dft", "energy_above_hull_meV_per_atom": 0, "magnetic_order": "none"}, "notes_on_the_results": {"notes": ["Relaxing moves Se atoms by up to 1.1 Å, so the values are of a face that has rearranged, and may no longer end as it was cut.", "Another cut of this face gives 0.56 J/m², as the mean of its two sides.", "Another cut of this face, which the learned potential puts about as low or lower, wasn't calculated to the end or failed a check."]}, "run_times": {"this_property": ["The learned potential PET-OMat, first guess at the structure, which DFT may not use (7 atoms): 9 s on 4 vCPUs (AMD EPYC).", "The learned potential PET-OMat, screening and relaxations of candidate slabs, 5 runs (at most 128 atoms): from 57 s (1 face) to 4.2 min (13 faces) on 16 vCPUs (AMD EPYC), summing to 9.0 min.", "r²SCAN single point, 23 runs: from 16 s (42 atoms, 3 k-points, cell with vacuum) to 3.4 min (35 atoms, 90 k-points, cell with vacuum) on 16 vCPUs (AMD EPYC), summing to 26 min.", "r²SCAN single point, 9 runs: from 10 s (7 atoms, 63 k-points) to 71 s (28 atoms, 8 k-points, cell with vacuum) on 4 vCPUs (AMD EPYC), summing to 4.1 min.", "r²SCAN relaxation in a fixed cell, 8 runs (6 k-points, cell with vacuum): from 23 s (28 atoms, 6 steps) to 2.5 min (84 atoms, 5 steps) on 16 vCPUs (AMD EPYC), summing to 11 min.", "r²SCAN single point with band energies, 4 runs (cell with vacuum): from 74 s (42 atoms, 8 k-points, bands at 18 k-points) to 4.7 min (84 atoms, 6 k-points, bands at 17 k-points) on 16 vCPUs (AMD EPYC), summing to 12 min.", "r²SCAN single point with band energies (7 atoms, 4×4×4 k-mesh, bands at 1 k-point): 10 s on 4 vCPUs (AMD EPYC).", "HSE06 single point with band energies (7 atoms, 4×4×4 k-mesh, bands at 2 k-points): 33 s on 16 vCPUs (AMD EPYC).", "HSE06 single point, 3 runs (cell with vacuum): from 9.8 min (28 atoms, 6 k-points) to 21 min (56 atoms, 2 k-points) on 16 vCPUs (AMD EPYC), summing to 43 min.", "HSE06 single point (56 atoms, 4 k-points, cell with vacuum): 52 min on 32 vCPUs (AMD EPYC).", "Together these used 55 vCPU-hours.", "These runs were for 8 cuts of its faces together."]}}